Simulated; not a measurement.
{"step": "MoO2Cl2* → MoO2Cl* + Cl*", "covered_by": "Zn*, 16 in the cell, or 14.3 a nm²", "face": "Mo(110)", "about": "Part of a network of reactions for the thermal atomic layer deposition of Mo on itself. The slab was cut from the crystal at rev-vdW-DF2's lattice (a = 3.149 Å), and is 6.7 Å thick, with its lowest 50% of atoms held. In rev-vdW-DF2's tests of this slab with Cl, CO and an adatom, a finer k-mesh than the energies' moved an energy of adsorption by up to 0.03 eV (1.5%), a wider cell (where the site was the same) by 0.02 eV (0.8%), and more held layers by 0.02 eV (0.9%), where the percentages are of those energies' mean size. ", "method": "Plane-wave PAW DFT in our DFT code. rev-vdW-DF2 made the structures and vibrations, from starts that learned potentials proposed, and r²SCAN+rVV10, optB88-vdW and RPBE are single points on those structures. optB88-vdW is close kin to rev-vdW-DF2, so their agreement shows little. RPBE has no dispersion, so it binds large fragments too weakly, to the slab and to each other. A star marks what is adsorbed. Energies are electronic, with no zero-point energy unless they say so. PET-MAD ran with D3 dispersion. The slab is Mo64, with its lowest 32 atoms held, in a cell of 1.12 nm² by 25 Å, with a dipole correction. Its k-mesh is 2×2 shifted for structures and 3×3 for energies, which are extrapolated from a Gaussian smearing of 0.2 eV. Each energy had a search for lower electronic states. rev-vdW-DF2's also tested for a magnet, and the other methods have spin only where it found one. In a bond or a structure the slab's atoms are marked (s) and the layer's (l), and z is from the slab's highest atom under the layer alone. Atoms count as bonded within 1.22 times the sum of their covalent radii plus 0.1 Å, and hollows of different stacking aren't told apart. Wavenumbers are with the slab held still, so by the reduced mass the stretch of a bond to one of its atoms is too low, by up to about half where that atom is much the lighter. The layer is held still too, so the stretch of a heavy atom's bond to one of its light atoms can be several times too low. The layer serves as the surface. Its atoms stay near their places in the lowest arrangement found in which all touch the slab, and none of the slab's moves by over about 1.8 Å. Each energy is taken against that layer alone. Whatever the equation names is added to the whole layer. Whether such a layer would form, or last at a process's temperature, isn't tested here. Each reactant and product is at its lowest found, in a cell of its own with the whole layer.", "the_layer_alone_in_rev-vdW-DF2": {"copies_by_their_bonds": {"Zn to 4 Mo": 16}, "contacts_of_bonding_length_between_copies": {"Zn–Zn": 32}}, "search": "The learned potential PET-MAD began 18 scans and 40 guesses with the bonds half made, and refined the lowest. DFT tried 3 of its lowest paths, and a lower one may exist. Moves between sites are taken to be faster than the step.", "known_errors": ["Against 15 barriers of small molecules on Ru, Rh, Ir and NiAl, derived from measurements (three are those of functionals that match molecular beams, one of them RPBE), the mean absolute error was 0.41 eV (46% of the mean size) in rev-vdW-DF2, 0.50 (55%) in r²SCAN+rVV10, 0.35 (39%) in optB88-vdW and 0.16 (18%) in RPBE. On average rev-vdW-DF2 put the 7 from the gas 0.56 eV (77%) too low, the 5 splittings on the surface 0.29 eV (31%) too low and the 3 recombinations 0.28 eV (22%) too high. In rev-vdW-DF2, 29 differences between them of over 0.2 eV (0.87 on average) were 58% off, and 86% had the right sign. So rev-vdW-DF2 missed our pass mark (0.2 eV and 25%, with differences under 50% off and 85% right in sign). RPBE met it. Trends between faces are barely tested. No measured case had a halogen, a precursor or a large ligand, or was on Mo or a silicide.", "In all 26 whole reactions that were checked against tabulated enthalpies (of metal halides, carbonyls and RuO₄), all four methods put the way from the gaseous precursor to the film too far uphill, by a mean 1.6 to 1.9 eV a molecule (47% to 57% of the mean size). Their spread doesn't show this error, and how it's shared among the steps is unknown.", "That check is of clean faces. Among spectators only two values were checked, water's binding among O on Ru and CO's barrier to burning among O on Rh (with 0.44 of a layer, against the measured 0.5), and the mean absolute error was 0.18 eV (20% of the mean size) in rev-vdW-DF2, 0.33 (37%) in r²SCAN+rVV10, 0.18 (21%) in optB88-vdW and 0.27 (30%) in RPBE. These are too few for a pass.", "A lower arrangement may exist. A fragment that is no step's reactant has seldom had such a start.", "Of 161 random states and tops on covered faces, a search twice as long from another seed found one lower by over 0.1 eV for 29 (18%), by 1.12 eV at most, and only a higher one for 25. It found one for 1 of the 2 that had none.", "In 14 random cases with no spin in the narrower cells, VASP's r²SCAN+rVV10 gave the saddles' heights over their two ends within 0.008 eV of this program's on average (1.0% of their mean size), and 0.04 eV at worst."], "outcome": "The top is a saddle that was converged on DFT's forces, with a negative curvature along its mode. DFT relaxations from its two sides gave the structures before and after it. Those could stop at 0.05 eV/Å, so either may be a shelf and no true minimum.", "top_above_the_reactants_eV": {"covered": {"rev-vdW-DF2": 0.18, "r²SCAN+rVV10": 0.18, "optB88-vdW": 0.17, "RPBE": 0.15, "range": "0.03 eV, 18% of their mean size (0.01 eV without RPBE)"}}, "top_above_the_free_molecule_eV": {"covered": {"rev-vdW-DF2": -1.09, "r²SCAN+rVV10": -1.61, "optB88-vdW": -1.22, "RPBE": 0.18, "range": "1.79 eV, 175% of their mean size (0.52 eV without RPBE)", "signs": "differ, but only by RPBE's"}, "clean": {"rev-vdW-DF2": -4.68, "r²SCAN+rVV10": -5.19, "optB88-vdW": -4.69, "RPBE": -2.68}}, "rates": {"about": "By transition-state theory, at kT/h over the highest in free energy of the top and the two sides, with no tunnelling, diffusion or count of equivalent paths. Where two fragments meet, a constant is per site, and is to be multiplied by both coverages. The adsorbate's atoms vibrate harmonically on a rigid slab, with imaginary modes and those under 50 cm⁻¹ raised to that, which understates the entropy of what is loosely bound. They leave out the layer's own vibrations and the entropy of its arrangements. The products apart have no energy here, so no rise to them is counted.", "°C": [200, 300, 400], "forward": {"rev-vdW-DF2_zero_point_change_to_the_top_eV": -0.01, "rev-vdW-DF2_prefactor_over_the_top_at_300_°C_per_s": "4.6e+12", "log10_rate_constant_per_s": {"rev-vdW-DF2": [10.9, 11.3, 11.5], "r²SCAN+rVV10": [10.9, 11.2, 11.5], "optB88-vdW": [11.0, 11.3, 11.5], "RPBE": [11.2, 11.5, 11.7], "range": [0.3, 0.3, 0.2], "range_without_RPBE": [0.1, 0.1, 0.0]}}, "from_the_gas": {"about": "Of an ideal gas that is trapped at every collision, and then either leaves or takes this step, on 15 sites a nm².", "collisions_per_site_and_s_at_10_Pa": [5700.0, 5200.0, 4800.0], "log10_chance_per_collision": {"rev-vdW-DF2": [0.0, 0.0, 0.0], "r²SCAN+rVV10": [0.0, 0.0, 0.0], "optB88-vdW": [0.0, 0.0, 0.0], "RPBE": [-6.7, -6.2, -5.8], "range": [6.7, 6.2, 5.8], "range_without_RPBE": [0.0, 0.0, 0.0]}}}, "in_rev-vdW-DF2": {"apart": {"MoO2Cl2*": "Mo to 2 Zn; Cl to 2 Zn; O to 1 Zn (×2)"}, "along_the_path": {"before": {"eV_against_the_top_on_the_structures_mesh": -0.13, "parting_Mo1–Cl2_Å": 2.58, "bonded": "Mo to 2 Zn; Cl to 1 Zn; O to 1 Zn (×2)"}, "top": {"eV_against_the_top_on_the_structures_mesh": 0.0, "parting_Mo1–Cl2_Å": 3.12, "bonded": "Mo to 3 Zn; Cl to 2 Zn; O to 1 Zn (×2)"}, "after": {"eV_against_the_top_on_the_structures_mesh": -0.12, "parting_Mo1–Cl2_Å": 4.55, "bonded": "Mo to 3 Zn; Cl to 3 Zn; O to 1 Zn (×2)"}}, "at_the_top": {"bonds_to_the_slab_Å": {"Mo1–Zn(l)": [2.62, 3.0, 3.19], "Cl2–Zn(l)": [2.37, 2.71], "O4–Zn(l)": [2.1], "O5–Zn(l)": [2.11]}, "own_bonds_Å": {"Mo1–Cl3": 2.26, "Mo1–O4": 1.75, "Mo1–O5": 1.75}, "bader_charge_e": -1.1, "bader_charges_e": {"Mo1": 1.81, "Cl2": -0.6, "Cl3": -0.48, "O4": -0.93, "O5": -0.9}, "work_function_eV": {"the_layer_alone": 4.59, "with_it": 5.04}, "wavenumbers_cm-1": "69i 45 52 62 74 103 127 147 211 237 250 290 402 766 818", "structure_Å": "Mo1 0.00 0.00 4.48; Cl2 -2.41 -1.96 4.27; Cl3 0.22 -1.22 6.37; O4 1.53 0.81 4.18; O5 -1.30 1.17 4.29; Zn(l) -1.28 1.50 2.21; Zn(l) 1.62 1.55 2.21; Zn(l) -0.15 -1.21 2.17; Zn(l) -3.06 -1.05 2.18; Zn(l) -2.12 -3.69 2.21"}}, "doubts": ["Some of these results are doubtful; see the notes after them."], "notes_on_the_results": {"doubts": ["On PET-MAD 51 of 64 starts of MoO2Cl2* on the clean face broke up, so it may split as it lands. Its state is only the lowest that stayed whole."]}, "run_times": ["a search for a fragment's layers with the learned potential PET-MAD (89 atoms): 1,170 s on 16 vCPUs (AMD EPYC).", "anneals by molecular dynamics, and relaxations with a learned potential, and not DFT (80 atoms): 114 s on one shared H100.", "relaxations with a learned potential, and not DFT (80 atoms): 1 s on one shared H100.", "rev-vdW-DF2 relaxation of a slab in our DFT code (80 atoms): 41 s on 16 vCPUs (AMD EPYC).", "rev-vdW-DF2 single point on a slab in our DFT code, with a search for lower electronic states, 4 runs (80 to 85 atoms): 25 to 874 s each on 16 vCPUs (AMD EPYC, Intel Xeon).", "a search for a fragment's poses with the learned potential PET-MAD (85 atoms): 718 s on 16 vCPUs (Intel Xeon).", "a search for a step's saddles with the learned potential PET-MAD (85 atoms): 591 s on 16 vCPUs (AMD EPYC).", "rev-vdW-DF2 search for a saddle and its ends in our DFT code, with the learned potential PET-MAD choosing the steps (85 atoms): 2,641 s on 16 vCPUs (Intel Xeon).", "r²SCAN+rVV10 single point on a slab in our DFT code, with a search for lower electronic states, 2 runs (80 to 85 atoms): 216 to 615 s each on 16 vCPUs (AMD EPYC, Intel Xeon).", "optB88-vdW single point on a slab in our DFT code, with a search for lower electronic states, 2 runs (80 to 85 atoms): 76 to 80 s each on 16 vCPUs (AMD EPYC, Intel Xeon).", "RPBE single point on a slab in our DFT code, with a search for lower electronic states, 2 runs (80 to 85 atoms): 56 to 177 s each on 16 vCPUs (AMD EPYC, Intel Xeon).", "rev-vdW-DF2 force constants of an adsorbate by finite differences in our DFT code (85 atoms): 1,405 s on 16 vCPUs (Intel Xeon)."]}